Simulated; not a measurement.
{"formula": "Mg3ZnV8O16", "space_group": "C2", "property": "effective masses", "method": {"name": "r²SCAN+U without spin–orbit coupling or phonons, as the bare bands' conductivity masses, averaged over each edge's carriers at 300 K", "program": "The DFT code and BoltzTraP2 26.3.1"}, "notes": ["A carrier's mass is the harmonic mean over directions.", "The distance to the next band is the least at one k-point, among the states within 0.1 eV of the edge.", "The moments are held in their order, which a real crystal may have lost at 300 K. Another order, even of nearly the same energy, can halve or double a heavy mass.", "The calculated cell is nearly 4 copies of a smaller one. That folds the bands, so the next band can be the same one, brought from another wavevector.", "These masses can depend strongly on the U, and with the same U two codes differed by a quarter in one of our tests. Real carriers in such a crystal may hop as small polarons, which are left out.", "The remaining notes are on the crystal's structure and ground state.", "In our tests on oxides, the gap in r²SCAN with a U missed measured ones by 0.5 eV on average, and was about as often too wide as too narrow.", "r²SCAN+U can choose the wrong magnetic order, or give one to a crystal that really has none.", "With a U, an order of the d orbitals can distort a crystal far more than it really does."], "caution": "Some of these results are doubtful; see the notes after them.", "values": {"electron_mass_mₑ": 13, "electron_masses_by_direction_mₑ": {"along b": 11, "at 16° from [10−1]": 15, "at 16° from [101]": 16}, "electron_density_of_states_mass_mₑ": 10, "effective_density_of_conduction_states_at_300_K_per_cm3": 8.5e+20, "distance_to_the_next_conduction_band_of_its_spin_eV": 0.0, "hole_mass_mₑ": 5.5, "hole_masses_by_direction_mₑ": {"at 22° from [101]": 4.1, "at 22° from [10−1]": 4.2, "along b": 15}, "hole_density_of_states_mass_mₑ": 7.5, "effective_density_of_valence_states_at_300_K_per_cm3": 5.1e+20, "distance_to_the_next_valence_band_of_its_spin_eV": 0.0}, "structure": {"cell": {"a": 8.468, "b": 8.34, "c": 8.468, "beta": 90}, "sites": [["Mg", "2a", 0, 0, 0], ["Mg", "4c", 0.2499, 0.2499, 0.749], ["Zn", "2b", 0, 0.4998, 0.5], ["V", "4c", 0.124, 0.1249, 0.3745], ["V", "4c", 0.1238, 0.3755, 0.1258], ["V", "4c", 0.1241, 0.625, 0.874], ["V", "4c", 0.1239, 0.8753, 0.6252], ["O", "4c", 0.1115, 0.8857, 0.3807], ["O", "4c", 0.1118, 0.3854, 0.8806], ["O", "4c", 0.1196, 0.1146, 0.611], ["O", "4c", 0.12, 0.615, 0.1111], ["O", "4c", 0.1307, 0.1357, 0.1385], ["O", "4c", 0.1308, 0.6353, 0.6381], ["O", "4c", 0.1389, 0.3649, 0.3702], ["O", "4c", 0.1388, 0.8648, 0.8693]], "relaxed_in": "r²SCAN+U (U = 1 eV on V)", "starting_structure": "a guess, made by putting other elements into another crystal's structure, and relaxing or resizing it with learned potentials"}, "ground_state": {"method": "r²SCAN+U", "program": "dft", "energy_above_hull_meV_per_atom": 0, "magnetic_order": "antiferromagnetic"}, "notes_on_the_results": {"notes": ["The gap of these bands, 1.41 eV, is well under HSE06's, 2.79, but HSE06 can overstate the gaps of such compounds, so either may be the nearer.", "The remaining notes are on the crystal's structure and ground state.", "The crystal's structure is within 0.1 Å of space group C222.", "The crystal's relaxation began in space group P-4m2 with 28 atoms in the primitive cell, and didn't keep that symmetry."], "on_the_method": {"known_error": "We have no test on magnets or on bands as narrow as its electrons' and holes', whose masses depend strongly on the functional and the U, and whose real carriers often hop as small polarons."}}, "run_times": {"this_property": ["r²SCAN+U single point with band energies, 8 runs (56 atoms, 90 k-points, spin-polarised): from 86 s (bands at 1 k-point) to 8.1 min (bands at 166 k-points) on 16 vCPUs (AMD EPYC), summing to 44 min.", "BoltzTraP2, band interpolation and Boltzmann transport (56 atoms, 48 bands, 390 irreducible k-points): 7 s on 4 vCPUs (AMD EPYC).", "Together these used 12 vCPU-hours."]}}